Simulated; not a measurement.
{"formula": "Sr2BiO4", "space_group": "Pbam", "property": "plasma frequency and Fermi velocity", "method": {"name": "r²SCAN", "program": "The DFT code and BoltzTraP2 26.3.1", "known_error": "In our tests on 28 metals, its plasma frequencies missed the measured ones by 13% in the median and were mostly too high, most of all in the magnets Fe and FeSn, at 1.7 and 2.6 times the measured."}, "notes": ["BoltzTraP2 interpolated the bands from 175 irreducible k-points. The sums over the Fermi surface are at 300 K, without spin–orbit coupling. The plasma frequency is Drude's, unscreened. All electrons are taken to have one mean free path λ, which isn't calculated. Correlations that make electrons heavier are left out."], "caution": "The crystal's structure or ground state is in some doubt; see the notes after the results.", "values": {"plasma_frequency_eV": 1.72, "rms_fermi_velocity_1e5_m_per_s": 2.48, "resistivity_times_mean_free_path_1e-16_ohm_m2": 43.0, "lowest_plasma_frequency_eV": 1.27, "highest_plasma_frequency_eV": 2.36, "resistivity_times_mean_free_path_along_best_axis_1e-16_ohm_m2": 23.2, "resistivity_times_mean_free_path_along_worst_axis_1e-16_ohm_m2": 82.8}, "structure": {"cell": {"a": 6.163, "b": 10.285, "c": 3.577}, "sites": [["Sr", "4g", 0.0716, 0.3183, 0], ["Bi", "2b", 0, 0, 0.5], ["O", "4g", 0.2233, 0.0477, 0], ["O", "4h", 0.1393, 0.8024, 0.5]], "relaxed_in": "r²SCAN", "starting_structure": "a calculated one from the Alexandria database"}, "ground_state": {"method": "r²SCAN", "program": "dft", "energy_above_hull_meV_per_atom": 41, "magnetic_order": "none"}, "notes_on_the_results": {"notes": ["The plasma frequency is 2.36 eV along c, 1.29 along a and 1.27 along b, with a root mean square of 1.72.", "The resistivity times λ is 23.2 × 10⁻¹⁶ Ω m² along c, 68.4 along a and 82.8 along b, with a harmonic mean of 43.0.", "The remaining notes are on the crystal's structure and ground state.", "By the formula's charges, its Bi has a partly filled s shell, so in the real crystal those ions may split into two valences and open a gap. In our tests BaBiO₃, SrBiO₃ and BiO₂ were metals with one Bi site, but had gaps in lower forms with two."]}, "run_times": {"this_property": ["r²SCAN single point with band energies, 3 runs (14 atoms, 210 k-points): from 9 s (bands at 78 k-points) to 12 s (bands at 320 k-points) on 16 vCPUs (AMD EPYC), summing to 31 s.", "BoltzTraP2, band interpolation and Boltzmann transport, 2 runs (14 atoms, 2 bands): 2 s (78 irreducible k-points) and 2 s (175 irreducible k-points) on 4 vCPUs (AMD EPYC).", "Together these used 8.5 vCPU-minutes."]}}